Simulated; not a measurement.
{"formula": "Y4Mo2Si3C3", "space_group": "C2/c", "property": "electric field gradients and quadrupole couplings", "method": {"name": "r²SCAN", "program": "dft", "known_error": "In our tests on 74 crystals, 83 quadrupole couplings of various elements lay typically 10% from the measured ones, and within 25% four times in five, though small ones can be far off."}, "notes": ["The gradients are for atoms at rest. Vzz is the tensor's principal value of largest size. A coupling is the size of eQVzz/h, for the isotope's tabulated quadrupole moment Q (Stone, IAEA, INDC(NDS)-0833, 2021). A site's number counts its element's sites in the structure's order."], "caution": "Some of these results are doubtful; see the notes after them.", "values": {"sites": {"Y1": {"Vzz_1e21_V_per_m2": 3.45, "asymmetry": 0.91}, "Y2": {"Vzz_1e21_V_per_m2": -2.74, "asymmetry": 0.97}, "Mo": {"Vzz_1e21_V_per_m2": 3.65, "asymmetry": 0.88, "Vzz_axis": "at 78° to its shortest bond (to C)", "isotope": "95Mo", "quadrupole_coupling_size_MHz": 1.94, "highest_NQR_line_MHz": 0.523}, "Si1": {"Vzz_1e21_V_per_m2": -4.03, "asymmetry": 0.81}, "Si2": {"Vzz_1e21_V_per_m2": -4.26, "asymmetry": 0.53}, "C1": {"Vzz_1e21_V_per_m2": -0.82, "asymmetry": 0.5}, "C2": {"Vzz_1e21_V_per_m2": -0.68, "asymmetry": 0.72}}}, "structure": {"cell": {"a": 10.14, "b": 5.93, "c": 13.817, "beta": 104.4}, "sites": [["Y", "8f", 0.1184, 0.0752, 0.1059], ["Y", "8f", 0.2098, 0.0894, 0.3939], ["Mo", "8f", 0.0638, 0.4109, 0.9233], ["Si", "4e", 0, 0.8176, 0.25], ["Si", "8f", 0.1193, 0.4678, 0.2481], ["C", "4c", 0.25, 0.25, 0], ["C", "8f", 0.0749, 0.2753, 0.5]], "relaxed_in": "r²SCAN", "starting_structure": "a calculated one from the Open Quantum Materials Database"}, "ground_state": {"method": "r²SCAN", "program": "dft", "energy_above_hull_meV_per_atom": 78, "magnetic_order": "none"}, "notes_on_the_results": {"notes": ["By Löwdin's projections, Mo's d orbitals hold 5.10 electrons, and dxy + dx²−y² − (dxz + dyz)/2 − dz² is +0.06, with z along the axis of Vzz. These counts move charge from anions to cations, so they compare only between sites with like neighbours, and to about 0.03 electron. A positive imbalance makes Vzz more positive, but uneven p orbitals, which aren't counted, often outweigh it.", "At Y1, Y2, Si1, Si2, C1 and C2, a coarser mesh of k-points may change the gradient by up to a quarter, or by 0.04 × 10²¹ V/m² where it is small.", "Where the asymmetry is near 1, Vzz's sign and axis say little."]}, "run_times": {"this_property": ["r²SCAN single point with electric field gradients, 2 runs (24 atoms): 18 s (243 k-points) and 39 s (484 k-points) on 16 vCPUs (Intel Xeon).", "r²SCAN single point (24 atoms, 243 k-points): 22 s on 16 vCPUs (Intel Xeon).", "Together these used 21 vCPU-minutes."]}}